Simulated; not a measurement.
{"formula": "Ni2VAl", "space_group": "P4/mmm", "property": "relaxed structure and formation energy", "method": {"name": "r²SCAN", "program": "dft", "known_error": "On magnetic metals in our tests, it missed measured formation enthalpies by 0.08 eV per atom and volumes by 2% on average. Its competing phases and elements may have used any of our builds. Put on one zero, their energies agreed within 0.13 meV per atom in nine of ten, but about one magnetic run in fifty ended in another state."}, "notes": ["A learned potential took the relaxation's first steps, and DFT finished it. No distortion of lower symmetry was looked for, except any that an order of spins or orbitals brings, so the crystal may be unstable against one.", "The hull is built from a list of measured and predicted phases of these elements, in the same method. Most of those were relaxed by a learned potential and then loosely by DFT, which in a few left the potential's cell as it was.", "In our tests the cohesive energies of 22 transition metals missed by 0.4 eV per atom on average, and a compound carries its elements' errors in proportion.", "The states at the Fermi level are averaged over about 0.1 eV.", "r²SCAN can give a metal moments that are too large, or that the real one lacks, and can choose the wrong order."], "caution": "Some of these results are doubtful; see the notes after them.", "values": {"formation_energy_eV_per_atom": -0.399, "energy_above_hull_meV_per_atom": 41, "cohesive_energy_eV_per_atom": 4.79, "band_gap_eV": 0.0, "states_at_fermi_level_per_eV_per_atom": 0.49, "unenhanced_sommerfeld_coefficient_mJ_per_K2_per_mol_of_atoms": 1.15, "density_g_per_cm3": 6.78, "volume_Å3_per_atom": 11.96, "magnetic_order": "ferromagnetic", "kind_of_order_is_decided_in_this_method": true, "net_moment_μB_per_formula_unit": 2.23, "dimensions_of_bonding": 3, "is_polar": false, "nearest_neighbours_Å": {"Ni–Al": 2.46, "Ni–V": 2.57}, "neighbours": {"Ni": "4 Al at 2.46 Å, 4 V at 2.57 Å and 4 Ni at 2.71 Å", "V": "8 Ni at 2.57 Å and 4 V at 2.71 Å [cuboctahedron]", "Al": "8 Ni at 2.46 Å and 4 Al at 2.71 Å [cuboctahedron]"}, "shortest_distances_of_other_pairs_Å": {"V–Al": 3.25}, "lowest_mixture_of_other_formulas": [{"formula": "NiAl", "space_group": "Pm-3m", "share_of_atoms": 0.5, "formation_energy_eV_per_atom": -0.676, "structure_is_from": "the Materials Project"}, {"formula": "V3Ni2", "space_group": "P2/m", "share_of_atoms": 0.312, "formation_energy_eV_per_atom": -0.192, "structure_is_from": "the Materials Project"}, {"formula": "VNi2", "space_group": "Immm", "share_of_atoms": 0.188, "formation_energy_eV_per_atom": -0.226, "structure_is_from": "the Materials Project"}], "energy_above_that_mixture_meV_per_atom": 41}, "measured": ["Measured on VNi2Al (Heusler, Fm-3m): Sommerfeld coefficient 3.542 mJ/(K²·mol of atoms).", "Measured on VNi2Al (Heusler, Fm-3m): band gap 0 eV (a metal, no gap)."], "structure": {"cell": {"a": 2.711, "c": 6.51}, "sites": [["Ni", "2g", 0, 0, 0.2622], ["V", "1c", 0.5, 0.5, 0], ["Al", "1d", 0.5, 0.5, 0.5]], "relaxed_in": "r²SCAN", "before_relaxation": {"source": "a calculated one from the Alexandria database", "space_group": "P4/mmm", "cell": {"a": 2.673, "c": 6.739}, "sites": [["Ni", "2g", 0, 0, 0.2601], ["V", "1c", 0.5, 0.5, 0], ["Al", "1d", 0.5, 0.5, 0.5]]}}, "notes_on_the_results": {"notes": ["The formation energy is relative to ferromagnetic fcc Ni, bcc V and fcc Al.", "Another structure of this formula, one from the Materials Project in space group Fm-3m, lies 2 meV per atom below the crystal, which counts as a tie, and has nearly the same volume."]}, "run_times": {"relaxation_and_ground_state": ["The learned potential PET-OMat, first guess at the structure, which DFT may not use (4 atoms): 10 s on 4 vCPUs (AMD EPYC).", "r²SCAN single point, 33 runs: from 5 s (4 atoms, 196 k-points, spin-polarised) to 26 s (8 atoms, 384 k-points, spin-polarised, light settings) on 4 vCPUs (Intel Xeon), summing to 7.7 min.", "r²SCAN single point, 6 runs (spin-polarised): from 8 s (8 atoms, 400 k-points, light settings) to 25 s (8 atoms, 910 k-points) on 16 vCPUs (Intel Xeon), summing to 1.7 min.", "r²SCAN relaxation, 4 runs (4 atoms, 768 k-points, spin-polarised): from 16 s (4 steps) to 41 s (8 steps) on 4 vCPUs (Intel Xeon), summing to 1.9 min.", "r²SCAN relaxation, 13 runs (spin-polarised): from 16 s (4 atoms, 4,704 k-points, 4 steps) to 32 s (8 atoms, 910 k-points, 5 steps) on 16 vCPUs (Intel Xeon), summing to 5.0 min.", "r²SCAN relaxation (8 atoms, 400 k-points, spin-polarised, 6 steps): 90 s on 16 vCPUs (Intel Xeon).", "r²SCAN single point, 2 runs (8 atoms, 1,125 k-points, spin-polarised): 32 to 43 s each on 16 vCPUs (Intel Xeon).", "r²SCAN single point with band energies (4 atoms, 4,624 k-points, bands at 378 k-points, spin-polarised): 16 s on 16 vCPUs (Intel Xeon).", "Together these used 3.3 vCPU-hours."]}}